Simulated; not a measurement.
{"step": "CCHCHCHC* → CHCHCHC* + C*", "face": "Rh(100)", "about": "Part of a network of reactions for the thermal atomic layer deposition of Rh on itself. The slab was cut from the crystal at rev-vdW-DF2's lattice (a = 3.811 Å), and is 7.6 Å thick, with its lowest 60% of atoms held. In rev-vdW-DF2 its surface energy is 14% above that of the lowest face that was tried, (111). In rev-vdW-DF2's tests of this slab with Cl, CO and an adatom, a finer k-mesh than the energies' moved an energy of adsorption by up to 0.01 eV (0.6%), a wider cell (where the site was the same) by 0.007 eV (0.4%), and more held layers by 0.02 eV (1.1%), where the percentages are of those energies' mean size.", "method": "Plane-wave PAW DFT in our DFT code. rev-vdW-DF2 made the structures and vibrations, from starts that learned potentials proposed, and r²SCAN+rVV10, optB88-vdW and RPBE are single points on those structures. optB88-vdW is close kin to rev-vdW-DF2, so their agreement shows little, and RPBE has no dispersion, so it binds large fragments too weakly. A star marks what is adsorbed. Each fragment is alone in its cell on a clean face, where a film that grows is crowded and rough. Energies are electronic, with no zero-point energy unless they say so. The slab is Rh80, with its lowest 48 atoms held, in a cell of 1.16 nm² by 25 Å, with a dipole correction. Its k-mesh is 2×2 shifted for structures and 3×3 for energies, which are extrapolated from a Gaussian smearing of 0.2 eV. Each energy had a search for lower electronic states. rev-vdW-DF2's also tested for a magnet, and the other methods have spin only where it found one. Wavenumbers are with the slab held still, so by the reduced mass the stretch of a bond to one of its atoms is too low, by up to about half where that atom is much the lighter. Reactants and products are each at their lowest found, and apart, from runs that aren't among those timed here. Atoms count as bonded within 1.22 times the sum of their covalent radii plus 0.1 Å, and hollows of different stacking aren't told apart.", "search": "The learned potential PET-MAD began 18 scans and 40 guesses with the bonds half made, and refined the lowest, which it also tried at 24 other places. Another learned potential climbed from 32 copies of the lowest tops. DFT tried 3 of the lowest paths, and a lower one may exist. Moves between sites and conformers are taken to be faster than the step. One calculator jumped between all these structures, which is the likely cause of any warning on its trajectory's energy.", "known_errors": ["Against 15 barriers of small molecules on Ru, Rh, Ir and NiAl, derived from measurements (three are those of functionals that match molecular beams, one of them RPBE), the mean absolute error was 0.41 eV (46% of the mean size) in rev-vdW-DF2, 0.50 (55%) in r²SCAN+rVV10, 0.35 (39%) in optB88-vdW and 0.16 (18%) in RPBE. On average rev-vdW-DF2 put the 7 from the gas 0.56 eV (77%) too low, the 5 splittings on the surface 0.29 eV (31%) too low and the 3 recombinations 0.28 eV (22%) too high. In rev-vdW-DF2, 29 differences between them of over 0.2 eV (0.87 on average) were 58% off, and 86% had the right sign. So rev-vdW-DF2 missed our pass mark (0.2 eV and 25%, with differences under 50% off and 85% right in sign). RPBE met it. Trends between faces are barely tested. No measured case had a halogen, a precursor or a large ligand, or was on Mo or a silicide.", "A random 162 steps were searched again on PET-MAD alone, about three times as hard and from another seed. In rev-vdW-DF2 its top was over 0.1 eV lower (about 14% of a typical barrier) in 24, and that much higher in 11. Only 10 of the lower ones were converged saddles that lead to the products, and those were at most 0.5 eV lower.", "As a test of the program alone, VASP made r²SCAN+rVV10 single points on the same structures for 1099 steps of smaller fragments without spin. Its barriers differed from our DFT code's by a mean 0.004 eV (0.6% of their mean size), and by at most 0.03."], "outcome": "The top is a saddle that was converged on DFT's forces, with a negative curvature along its mode. DFT relaxations from its two sides gave the structures before and after it. Those could stop at 0.05 eV/Å, so either may be a shelf and no true minimum.", "top_above_the_reactants_eV": {"rev-vdW-DF2": 1.26, "r²SCAN+rVV10": 1.39, "optB88-vdW": 1.26, "RPBE": 1.15, "range": "0.24 eV, 19% of their mean size (0.13 eV without RPBE)"}, "reaction_energy_eV": {"rev-vdW-DF2": -0.36, "r²SCAN+rVV10": -0.42, "optB88-vdW": -0.25, "RPBE": -0.29, "range": "0.17 eV, 52% of their mean size (0.17 eV without RPBE)", "signs": "agree"}, "rates": {"about": "By transition-state theory, at kT/h over the highest in free energy of the top and the two sides, with no tunnelling, diffusion or count of equivalent paths. Where two fragments meet, a constant is per site, and is to be multiplied by both coverages. The adsorbate's atoms vibrate harmonically on a rigid slab, with imaginary modes and those under 50 cm⁻¹ raised to that, which understates the entropy of what is loosely bound.", "°C": [200, 300, 400], "forward": {"rev-vdW-DF2_zero_point_change_to_the_top_eV": -0.07, "rev-vdW-DF2_prefactor_over_the_top_at_300_°C_per_s": "1.2e+13", "log10_rate_constant_per_s": {"rev-vdW-DF2": [0.3, 2.6, 4.2], "r²SCAN+rVV10": [-1.1, 1.4, 3.2], "optB88-vdW": [0.4, 2.6, 4.2], "RPBE": [1.5, 3.5, 5.0], "range": [2.6, 2.1, 1.8], "range_without_RPBE": [1.5, 1.2, 1.0]}}, "backward": {"rev-vdW-DF2_zero_point_change_to_the_top_eV": 0.0, "rev-vdW-DF2_prefactor_over_the_top_at_300_°C_per_s": "2.7e+13", "log10_rate_constant_per_s": {"rev-vdW-DF2": [-3.9, -0.8, 1.3], "r²SCAN+rVV10": [-6.0, -2.6, -0.2], "optB88-vdW": [-2.7, 0.1, 2.1], "RPBE": [-2.1, 0.7, 2.6], "range": [3.9, 3.3, 2.8], "range_without_RPBE": [3.3, 2.7, 2.3]}}}, "in_rev-vdW-DF2": {"apart": {"CCHCHCHC*": "C to 4 Rh (×2); C to 2 Rh (×2); C to 1 Rh", "C*": "C to 5 Rh", "CHCHCHC*": "C to 4 Rh; C to 1 Rh (×2); C to 2 Rh"}, "along_the_path": {"before": {"eV_against_the_top_on_the_structures_mesh": -1.05, "parting_C6–C8_Å": 1.44, "bonded": "C to 4 Rh (×2); C to 1 Rh"}, "top": {"eV_against_the_top_on_the_structures_mesh": 0.0, "parting_C6–C8_Å": 2.04, "bonded": "C to 4 Rh; C to 1 Rh; C to 5 Rh"}, "after": {"eV_against_the_top_on_the_structures_mesh": -1.43, "parting_C6–C8_Å": 3.65, "bonded": "C to 4 Rh; C to 1 Rh (×2); C to 2 Rh; C to 5 Rh"}}, "at_the_top": {"bonds_to_the_slab_Å": {"C1–Rh(s)": [2.05, 2.07, 2.19, 2.22], "C6–Rh(s)": [2.04], "C8–Rh(s)": [1.97, 1.98, 2.05, 2.08, 2.5]}, "own_bonds_Å": {"C1–C2": 1.43, "C2–H3": 1.09, "C2–C4": 1.4, "C4–H5": 1.09, "C4–C6": 1.39, "C6–H7": 1.09}, "bader_charge_e": -0.85, "bader_charges_e": {"C1": -0.4, "C2": -0.02, "H3": 0.06, "C4": 0.01, "H5": 0.05, "C6": -0.14, "H7": 0.06, "C8": -0.46}, "work_function_eV": {"clean": 5.37, "with_it": 4.9}, "d_band_centre_of_the_bonded_atoms_when_clean_eV": -1.78, "largest_move_of_a_slab_atom_Å": 0.21, "wavenumbers_cm-1": "433i 68 172 223 298 357 379 428 474 526 533 673 749 795 877 1034 1076 1119 1182 1364 1393 3047 3060 3072", "structure_Å": "C1 0.00 0.00 1.06; C2 -0.22 0.35 2.43; H3 -0.90 -0.25 3.04; C4 0.48 1.43 2.96; H5 0.41 1.68 4.03; C6 1.27 2.19 2.10; H7 1.92 2.98 2.49; C8 0.07 2.93 0.64; Rh(s) -1.31 -1.21 0.04; Rh(s) -1.32 1.47 0.11; Rh(s) 1.37 -1.21 0.08; Rh(s) 1.43 1.47 0.21; Rh(s) 0.04 2.84 -1.86; Rh(s) -1.34 4.21 0.11; Rh(s) 1.43 4.25 0.09"}}, "run_times": ["a search for a fragment's poses with the learned potential PET-MAD (88 atoms): 1,626 s on 16 vCPUs (Intel Xeon).", "a search for a step's saddles with the learned potential PET-MAD (88 atoms): 561 s on 16 vCPUs (Intel Xeon).", "rev-vdW-DF2 search for a saddle and its ends in our DFT code, with the learned potential PET-MAD choosing the steps, 2 runs (88 atoms): 510 to 741 s each on 16 vCPUs (AMD EPYC).", "rev-vdW-DF2 relaxation of a slab in our DFT code (80 atoms): 67 s on 16 vCPUs (Intel Xeon).", "rev-vdW-DF2 single point on a slab in our DFT code, with a search for lower electronic states, 3 runs (80 to 88 atoms): 36 to 509 s each on 16 vCPUs (AMD EPYC).", "r²SCAN+rVV10 single point on a slab in our DFT code, with a search for lower electronic states, 2 runs (80 to 88 atoms): 157 to 223 s each on 16 vCPUs (AMD EPYC).", "optB88-vdW single point on a slab in our DFT code, with a search for lower electronic states, 2 runs (80 to 88 atoms): 102 to 129 s each on 16 vCPUs (Intel Xeon).", "RPBE single point on a slab in our DFT code, with a search for lower electronic states, 2 runs (80 to 88 atoms): 73 to 153 s each on 16 vCPUs (Intel Xeon).", "searches for saddles and their ends with a learned potential, and not DFT (88 atoms): 23 s on one shared H100.", "rev-vdW-DF2 force constants of an adsorbate by finite differences in our DFT code, 2 runs (88 atoms): 536 to 1,646 s each on 16 vCPUs (AMD EPYC, Intel Xeon)."]}